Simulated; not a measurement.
{"formula": "ZnGeP2", "space_group": "I-42d", "property": "point defect", "of": {"defect": "Zn on Ge's site"}, "method": {"name": "r²SCAN supercell at one k-point, searched from several starting structures in PBEsol, corrected for its size, and set against HSE06's band edges", "program": "VASP 6.6.1, with our DFT code for the band edges and the permittivity, and pydefect 0.10.1 for the correction", "known_error": "This sort of defect wasn't checked systematically, but donors' levels deeper than 0.1 eV were 0.4 eV from measured ones on average, and anion vacancies' 0.6 eV; formation energies were 0.5 eV off for Schottky and Frenkel pairs, nearly all in halides, and a like calculation of neutral oxygen vacancies was 0.8 eV off."}, "notes": ["Charges from +2 to −2 were calculated, in a supercell of 48 atoms whose images lie 10.1 Å apart. There, at one mean-value k-point, away from Γ, VASP relaxed twelve defect structures with PBEsol, and then, with r²SCAN, the best at each charge that the defect held. A relaxation stops, often at its first step in the second functional, once it is predicted to gain under 4 meV more in the first or 8 meV in the second, and that gain is counted. One that runs out of steps may have up to 50 meV left. The size correction (after Kumagai and Oba) uses a static permittivity of 12.1 to 12.4 by axis.", "The remaining notes are on the crystal's structure and ground state.", "The gap in r²SCAN is typically 20 to 30% too narrow, by our tests."], "caution": "Some of these results are doubtful; see the notes after them.", "structure": {"cell": {"a": 5.447, "c": 10.73}, "sites": [["Zn", "4a", 0, 0, 0], ["Ge", "4b", 0, 0, 0.5], ["P", "8d", 0.2542, 0.25, 0.125]], "relaxed_in": "r²SCAN", "starting_structure": "a measured one from the Crystallography Open Database"}, "values": {"host_band_gap_eV": 1.89, "stable_charges": [0, -1, -2], "transition_levels": [{"charges": "0/-1", "above_valence_band_eV": 0.13, "below_conduction_band_eV": 1.75, "kind": "probably a shallow acceptor"}, {"charges": "-1/-2", "above_valence_band_eV": 0.46, "below_conduction_band_eV": 1.43}], "formation_energy_with_fermi_level_at_valence_band_top_eV": {"0": 1.68, "-1": 1.81, "-2": 2.27}, "formation_energy_with_fermi_level_in_mid_gap_eV": 0.38, "growth_for_these_energies": {"favours_the_defect": "most", "chemical_potentials_from_elements_at_0_K_eV": {"Zn": -0.2, "Ge": -0.17}, "in_equilibrium_with": ["solid ZnP₂ from the Materials Project", "solid Zn₃P₂ from the Materials Project"]}, "opposite_growth": {"chemical_potentials_from_elements_at_0_K_eV": {"Zn": -1.06, "Ge": 0.0}, "in_equilibrium_with": ["solid GeP from the Materials Project"], "adds_to_formation_energy_eV": 1.03}, "unpaired_electrons": {"0": 0, "-1": 1, "-2": 0}}, "ground_state": {"method": "r²SCAN", "program": "our DFT code", "energy_above_hull_meV_per_atom": 0, "magnetic_order": "none"}, "notes_on_the_results": {"notes": ["Aligned by the mean electrostatic potential, HSE06's valence-band top lies 0.29 eV below r²SCAN's, and its conduction-band bottom 0.16 eV above r²SCAN's, whose gap is 1.45 eV with the supercell's settings. Unless it is said below, a deep level stays put while those edges move, so its depth changes by that edge's shift.", "At a charge of 0 and −1 the hole has a wide orbital made of the band's own states, so that hole's energy is counted from the valence-band top, and moves with it from r²SCAN to HSE06.", "At a charge of −2, it has 4 P at 2.33 Å, where Ge had 4 P at 2.33 Å. At a charge of −1, with one unpaired electron, it has 4 P at 2.32 to 2.36 Å, where Ge had 4 P at 2.33 Å. At a charge of 0, it has 4 P at 2.30 to 2.38 Å, where Ge had 4 P at 2.33 Å.", "The following capture's numbers are only for information, and aren't settled, since a carrier has a wide orbital, which so small a cell confines. At a charge of −1 the defect can capture an electron from the conduction-band bottom, which frees 1.43 eV. The atoms then move, by 0.8 amu^½ Å in mass-weighted distance, and give 0.08 eV to phonons, so the emission peaks at 1.35 eV. Of that relaxation, 0.03 eV is the correction for the cell's size, mostly for the ions' polarisation beyond it. The motion and its forces are only those within the cell. They relax too little within the cell for the phonons' energy to be told from noise, but by a classical estimate the band is 0.15 eV wide at half its height at 300 K. As it came, that energy is 34 meV, for a Huang–Rhys factor of 2.4, which is only for information. The two states' parabolas cross 5.7 eV up, which is the classical barrier to capture without light. Any error in HSE06's gap passes into these energies.", "With the Fermi level at the valence-band top, the formation energy is 2.53 eV at a charge of +2 and 1.96 eV at +1. By these runs those charges are never stable, and in a larger cell the defect may not keep them.", "With the Fermi level less than 0.75 eV below the conduction-band bottom its energy is below zero, so it would form until it had pushed the Fermi level back.", "The level (0/−1) is probably shallow, since nearly all of its depth is the correction for the cell's size. Only the nearest neighbours are listed, so longer bonds may be left out.", "The remaining notes are on the crystal's structure and ground state.", "Learned potentials relaxed some other structures of this formula and put them higher, and DFT didn't calculate them, so one may still be lower."]}, "run_times": {"this_property": ["Our DFT code, r²SCAN single point (8 atoms, 75 k-points): 3 s on 4 vCPUs (AMD EPYC).", "Our DFT code, HSE06 single point with band energies (8 atoms, 5×5×5 k-mesh, bands at 3 k-points): 34 s on 16 vCPUs (AMD EPYC).", "Our DFT code, r²SCAN single point with band energies (8 atoms, 147 k-points, bands at 4 k-points): 4 s on 4 vCPUs (AMD EPYC).", "Our DFT code, r²SCAN DFPT Γ-point phonons, permittivity and Born charges with their ground state (8 atoms, 5×5×5 k-mesh, 6×6×6 k-mesh for the field's response in a reduced basis): 2.2 min on 16 vCPUs (Intel Xeon).", "pydefect, finite-size charge corrections, 14 runs: 2 to 3 s each on 4 vCPUs (Intel Xeon), summing to 29 s.", "Its runs, timed or not, include those on the perfect crystal, and any on an element, but not those behind its hull of competing phases."]}}